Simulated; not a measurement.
{"formula": "Cu2SiS3", "space_group": "Cc", "property": "Seebeck coefficient against doping and temperature", "of": {"carriers": "holes"}, "method": {"name": "Boltzmann equation at a constant relaxation time, on r²SCAN's bands with spin–orbit coupling", "program": "The DFT code and BoltzTraP2 26.3.1"}, "notes": ["BoltzTraP2 interpolated the bands from 399 k-points that symmetry leaves distinct, and misses further points near the edges by about 1 meV.", "Each mass is that of one parabolic band with as many holes and the same conductivity or Seebeck coefficient.", "The values without an axis are for grains of all orientations side by side. In so low a symmetry the axes are the conductivity's principal ones, which are found anew at each doping and temperature.", "While one sign of carrier conducts, the coefficient depends on how the relaxation time changes with energy, and not on its length. The second set of values has scattering in proportion to the density of states, which in doped crystals missed measurements by more, nearly always falling short, and sometimes had the wrong sign.", "Doping only moves the Fermi level in the static crystal's bands, which is crude at 10²¹ per cm³. Phonon drag and polarons are left out, and whether the crystal can be so doped or so heated isn't calculated.", "The remaining notes are on the crystal's structure and ground state.", "r²SCAN puts Cu's and Ag's filled d levels too high, so such a compound's gap is typically 0.6 to 1.1 eV too narrow, and can close."], "caution": "Some of these results are doubtful; see the notes after them.", "values": {"net_doping_per_cm3": [1e+18, 1e+19, 1e+20, 1e+21], "seebeck_coefficient_microvolt_per_K": {"300 K": [632, 435, 247, 97], "600 K": [736, 538, 342, 160], "900 K": [787, 589, 392, 201]}, "seebeck_coefficient_with_scattering_by_density_of_states_microvolt_per_K": {"300 K": [509, 315, 149, 41], "600 K": [646, 448, 256, 97], "900 K": [712, 519, 323, 145]}, "seebeck_coefficient_by_axis_microvolt_per_K": {"best conducting": {"300 K": [628, 431, 243, 93], "600 K": [729, 530, 334, 151], "900 K": [776, 578, 381, 189]}, "second": {"300 K": [621, 424, 236, 81], "600 K": [722, 524, 328, 190], "900 K": [816, 618, 420, 224]}, "third": {"300 K": [661, 465, 282, 126], "600 K": [773, 575, 378, 149], "900 K": [783, 585, 388, 202]}}, "conductivity_over_relaxation_time_1e18_per_ohm_m_s": {"300 K": [0.022, 0.22, 2.2, 18], "600 K": [0.017, 0.17, 1.7, 15], "900 K": [0.014, 0.14, 1.4, 12]}, "conductivity_over_relaxation_time_by_axis_1e18_per_ohm_m_s": {"best conducting": {"300 K": [0.04, 0.4, 3.9, 31], "600 K": [0.029, 0.29, 2.9, 25], "900 K": [0.023, 0.23, 2.2, 20]}, "second": {"300 K": [0.017, 0.17, 1.6, 11], "600 K": [0.011, 0.11, 1.1, 10], "900 K": [0.0097, 0.097, 0.97, 9.5]}, "third": {"300 K": [0.01, 0.1, 1.0, 11], "600 K": [0.01, 0.1, 1.0, 9.1], "900 K": [0.0088, 0.088, 0.86, 7.7]}}, "undoped_seebeck_coefficient_microvolt_per_K": {"900 K": -336}, "undoped_seebeck_coefficient_with_scattering_by_density_of_states_microvolt_per_K": {"900 K": -840}, "undoped_seebeck_coefficient_by_axis_microvolt_per_K": {"best conducting": {"900 K": -317}, "second": {"900 K": -424}, "third": {"900 K": -266}}, "undoped_conductivity_over_relaxation_time_1e18_per_ohm_m_s": {"900 K": 0.0004}, "undoped_conductivity_over_relaxation_time_by_axis_1e18_per_ohm_m_s": {"best conducting": {"900 K": 0.00064}, "second": {"900 K": 0.00033}, "third": {"900 K": 0.00024}}, "undoped_carriers_of_each_sign_per_cm3": {"900 K": 9700000000000000.0}, "fermi_level_below_the_valence_band_top_eV": {"300 K": [-0.11, -0.05, 0.01, 0.11], "600 K": [-0.3, -0.18, -0.06, 0.08], "900 K": [-0.52, -0.34, -0.16, 0.04]}, "conductivity_mass_in_electron_masses": {"300 K": [1.3, 1.3, 1.3, 1.6], "600 K": [1.6, 1.7, 1.7, 1.9], "900 K": [2.1, 2.1, 2.1, 2.3]}, "seebeck_mass_in_electron_masses": {"300 K": [2.9, 2.9, 3.1, 3.5], "600 K": [3.3, 3.3, 3.3, 3.3], "900 K": [3.2, 3.2, 3.2, 3.2]}, "highest_power_factor_over_relaxation_time_1e10_W_per_m_K2_s": {"300 K": 18, "600 K": 37, "900 K": 50}, "doping_at_that_power_factor_per_cm3": {"300 K": 5e+20, "600 K": 9e+20, "900 K": 1e+21}, "seebeck_coefficient_at_that_power_factor_microvolt_per_K": {"300 K": 136, "600 K": 165, "900 K": 201}, "gap_of_these_bands_eV": 1.61}, "structure": {"cell": {"a": 6.308, "b": 11.103, "c": 6.288, "beta": 108.32}, "sites": [["Cu", "4a", 0, 0.0875, 0], ["Cu", "4a", 0, 0.2549, 0.4969], ["Si", "4a", 0.0215, 0.4152, 0.0197], ["S", "4a", 0.3716, 0.4158, 0.1168], ["S", "4a", 0.3821, 0.2387, 0.6171], ["S", "4a", 0.387, 0.0758, 0.1442]], "relaxed_in": "r²SCAN", "starting_structure": "a calculated one from the Materials Project"}, "ground_state": {"method": "r²SCAN", "program": "dft", "energy_above_hull_meV_per_atom": 6, "magnetic_order": "none"}, "notes_on_the_results": {"notes": ["The bands have a gap of 1.61 eV, against a gap of 1.62 eV without spin–orbit coupling.", "Within 0.3 eV of their top, the valence bands have maxima at Γ (one valley), at the zone-boundary point k = (0, 1, 0) (one valley, with one spin, 0.10 eV lower), at Γ (one valley, 0.13 eV lower), at Γ (one valley, 0.18 eV lower) and further off at other points. Here k is in the reciprocal axes of the conventional cell. Valleys with a barrier of under 15 meV between them count as one. Where the coupling parts the spins, a valley that is named for a point may lie beside it.", "The undoped values hang on the gap, and the coefficient above all on the assumption that electrons and holes have the same relaxation time. At 900 K they hold only for a perfect crystal, since a real one's defects can outnumber so few carriers. At 900 K the coefficient can be tens of μV/K off, since the sums count no state over 18 kT from the Fermi level. At 300 and 600 K the gap is too wide for the sums to give them.", "The highest power factor is sought among the dopings of 10¹⁷ to 10²¹ per cm³ that give the coefficient the carriers' own sign, and leave the Fermi level within 0.5 eV of the gap. At 900 K it is still rising at one of those limits."], "on_the_method": {"known_error": "In our only tests with gaps over 1 eV in r²SCAN, on three oxides and TiCoSb, whose gaps reach 2.2 eV, it fell short of all 14 measured coefficients, typically by a third."}}, "run_times": {"this_property": ["r²SCAN+SOC single point with band energies, 3 runs (12 atoms, 45 k-points): from 31 s (bands at 64 k-points) to 82 s (bands at 243 k-points) on 16 vCPUs (AMD EPYC), summing to 2.5 min.", "BoltzTraP2, band interpolation and Boltzmann transport (12 atoms, 24 bands, 399 irreducible k-points): 9 s on 4 vCPUs (AMD EPYC).", "BoltzTraP2, band interpolation and search for valleys (12 atoms, 24 bands, 399 irreducible k-points): 5 s on 4 vCPUs (AMD EPYC).", "Together these used 41 vCPU-minutes."]}}